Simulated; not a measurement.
{"property": "core-level binding energies and their shifts (XPS)", "surface": "α-cristobalite SiO₂(101) with 4.9 single silanols per nm²", "species": "What this step leaves on the surface.", "step": "Next cycle's ligand exchange, on α-cristobalite SiO₂(101) with 4.9 single silanols per nm²: first HfCl₄ binds at O–H and loses Cl as HCl; then H₂O replaces the grafted group's Cl with OH, releasing HCl (three times); and in this step SiCl₄ binds at the grafted group's O–H and loses Cl as HCl", "equation": "Hf–O–H* + SiCl₄ → Hf–O–SiCl₃* + HCl", "notation": "A star marks what is bound to the surface. The atoms before a grafted atom count the surface's hydrogens that its ligands have taken, and it may be bonded to more.", "molecules": ["HfCl₄, hafnium tetrachloride", "H₂O, water", "SiCl₄, silicon tetrachloride", "HCl, hydrogen chloride"], "series": ["Core levels after a step on α-cristobalite SiO₂(101) with 4.9 single silanols per nm²: first HfCl₄ binds at O–H and loses Cl as HCl; then H₂O replaces the grafted group's Cl with OH, releasing HCl (three times); and in this step MCl₄ binds at the grafted group's O–H and loses Cl as HCl, changing the central atom M", "Core levels after a step on α-cristobalite SiO₂(101) with 4.9 single silanols per nm², at a grafted M–OH: SiCl₄ binds at O–H and loses Cl as HCl, changing the hydroxide or amide that is grafted beneath"], "slab": "The slab was cut from the bulk crystal, with two sheets of tetrahedra. Its lowest layers are held at the bulk's places, and their cut bonds are capped with H. Its top was annealed with the learned potential PET-MAD-S 1.6, and r²SCAN+rVV10 then chose among several forms. Here its cell has 67 O, 33 Si, 17 H, Hf and 3 Cl in all, on 1.63 nm², which makes 0.61 of the added species per nm².", "definition": "A binding energy is the energy that takes one electron out of that atom's core shell, with the other electrons relaxed and the nuclei held, as in the main line of an X-ray photoelectron spectrum (XPS). It counts from the clean face's vacuum level, with the substrate's own lines held where they are on the clean face, as spectra are aligned in practice. A measured spectrum counts from the sample's Fermi level, and so lies several eV lower, so it's the distances between the lines here, the substrate's included, that compare with one. A shift is this line less the other, so that a positive one is a higher binding energy. Its initial-state part is the change in the depth of the shell's Kohn–Sham level without a hole, and its final-state part is the rest, which is negative where the hole is better screened. Satellites, multiplets and vibrations are left out.", "method": "Plane-wave PAW DFT in VASP 6.6.1, in r²SCAN, HSE06 and PBEsol, all on that one structure, with a cutoff of 450 eV, real-space projectors, Gaussian smearing of 0.05 eV, the Γ point, and the Coulomb kernel cut off across the vacuum. The PAW files are O, Si_GW, H, Hf_sv_GW and Cl_GW. Each energy is the difference of two self-consistent total energies, with and without the hole (ΔSCF). The hole is spherical and has no spin, and the rest of the core is frozen. The runs have no spin. The electron leaves the slab. Our own classical correction turns the thin slab, with a hole in every cell, into a thick solid with one hole. It treats the hole as a charge in a layered dielectric (after Komsa and Pasquarello, Phys. Rev. Lett. 110, 095505, 2013), whose permittivity is the slab's own answer to a field in r²SCAN. With a hole the bands' fillings are held, with few or no empty bands, so VASP's warnings of too few bands and of their order are expected. The energy is minimised until a step gains under 3 meV, or for at most 16 steps (twice, if those still gain over 30), in PBEsol from the ground state's orbitals, and then in each other functional from the last one's. That aims at the state which grows out of the ground state, though where the hole pulls an empty level down, electrons can drift into it. Charges are Bader's, from critic2, and count the hole's own. They're only a rough guide to a shift, since a hole makes its atom's basin swell, and the border between two atoms of one element moves easily. So a species' gain of Bader electrons overstates what the hole draws from the slab, most of all where its atom is bonded to the surface. A bond here is a distance within about 0.4 Å of the sum of two covalent radii. For H that is 0.3 Å, so a line's fragment may be named without an H that bridges to the surface.", "scale": "The calculation gives only differences, so each functional is made to match one measured line of each element, which no shift depends on: Hf 4f7/2 at 14.2 eV from the Fermi level in hafnium (as given by the X-Ray Data Booklet), with HSE06 made to match r²SCAN on HfCl4 gas instead; Si 2p3/2 at 107.1 eV in SiH4 gas (our estimate from the 107.3 eV that Ozaki et al., 2016 give for Si 2p, which we take for the doublet's centre); Cl 2p3/2 at 207.39 eV in HCl gas (as given by Beach, 1985); O 1s at 539.9 eV in H2O gas (as given by Ozaki et al., 2016). ", "known_errors": "Our lab check was on OH, water and small molecules on oxides, half of them on TiO₂. r²SCAN missed 14 measured shifts between two lines of one element in one sample by 0.30 eV on average, or 11% of their mean size (HSE06 by 0.31 eV and PBEsol by 0.29 eV), and by 1.1 at most, and had the right sign in 14 of the 14 of 0.2 eV or more. It missed 4 distances between lines of unlike elements by 0.34 eV on average, or 0.16% (HSE06 by 0.26 eV and PBEsol by 0.53 eV), and by 0.5 at most. That met our own marks. It had no case like this one, with such a species on this sort of substrate, so these values' errors may be larger. A transition metal's own line in a compound is less sure: r²SCAN missed 6 measured shifts of Ti, Cr, Fe and Co between gases by 0.45 eV on average, or 18% (HSE06 by 0.30 eV). The scale of Hf is set in a metallic crystal, and carries over to other materials less well. On such scales r²SCAN's binding energies of gases were off from measurements by -0.1 to +0.1 eV for Sn, -1.2 to -0.3 eV for Ti, -1.1 to -0.3 eV for Cr, +0.3 to +0.4 eV for Fe and +0.2 to +0.9 eV for Co (at most 0.3%), and no other element was tested. A distance between such a line and another element's has that error too, and shifts between like compounds should be surer. On the molecules by which we chose the PAW files, r²SCAN's shifts differed on average from those of all-electron PySCF, whose whole core relaxes, by 0.04 eV for Hf (2%; 3 molecules; 0.25 eV in the final-state part alone), 0.18 eV for Si (7%; 6 molecules; 0.11 eV in the final-state part alone), 0.09 eV for Cl (3%; 7 molecules; 0.03 eV in the final-state part alone) and 0.03 eV for O (2%; 8 molecules; 0.05 eV in the final-state part alone). In tests on a few insulators and semiconductors, a line moved by 0.03 eV on average and 0.16 at most with the holes twice as far apart, at the same coverage (21 holes, in PBEsol); by 0.03 eV on average and 0.10 at most with a thicker slab (9 holes, in PBEsol); by 0.01 eV on average and 0.08 at most with a finer k-mesh (15 holes, in PBEsol); by 0.03 eV on average and 0.13 at most with a cutoff of 600 eV and exact projectors (9 holes, in r²SCAN). Between our thin slabs of one compound, the distance of the substrate's own lines from each other varies by up to about 0.4 eV (0.7 in SrTiO₃). No shift of a surface species from a free molecule was checked against measurements, and such a one also has the error of the face's vacuum level. The lines are for this coverage, and include the field of the species in the other cells. In three PBEsol tests outside metals, a quarter of the coverage moved a line by 0.14 to 0.37 eV, or 14 to 27% of the species' change to the vacuum level. A line also depends on its structure: bonds 0.02 Å shorter moved one molecule's Hf 4f by 0.22 eV.", "substrate": {"about": "Its own lines are of a hole on one atom near the clean slab's middle, which is only 4 Å under its outermost atoms, moved by their initial-state shifts to the mean of that element's atoms there.", "binding_energy_eV": {"Si 2p3/2": {"r²SCAN": 108.64, "HSE06": 108.69, "PBEsol": 108.4}, "O 1s": {"r²SCAN": 537.97, "HSE06": 537.95, "PBEsol": 537.94}}, "electronic_permittivity_in_the_slab's_middle_in_r²SCAN": 2.2, "change_of_the_vacuum_level_from_the_clean_face's_in_r²SCAN_eV": -0.33}, "lines": [{"line": "Hf 4f7/2", "atom": "Hf1", "which_is": "Hf in Cl3H3HfO3Si, bonded to 3 O, and to 2 O of the surface", "atoms_like_it_with_itself": 1, "bond_lengths_ang": {"O": [1.95, 2.12, 2.19], "surface O": [1.92, 1.97]}, "height_over_the_clean_face's_outermost_heavy_atom_ang": 0.9, "binding_energy_eV": {"r²SCAN": 23.23, "HSE06": 23.26, "PBEsol": 22.82}, "shifts": [{"from": "free HfCl4's Hf bonded to 4 Cl", "eV": {"r²SCAN": -1.04, "HSE06": -1.01, "PBEsol": -1.06}, "initial-state_part_in_r²SCAN_eV": -0.74, "final-state_part_in_r²SCAN_eV": -0.3}], "in_r²SCAN": {"bader_charge_without_and_with_the_hole_e": [2.64, 2.82], "species'_gain_of_bader_electrons_with_the_hole": 0.44, "correction_for_the_hole's_images_already_included_eV": 2.15}}, {"line": "Si 2p3/2", "atom": "Si2", "which_is": "Si in Cl3H3HfO3Si, bonded to 2 O and 3 Cl", "atoms_like_it_with_itself": 1, "bond_lengths_ang": {"O": [1.7, 1.86], "Cl": [2.06, 2.08, 2.15]}, "height_over_the_clean_face's_outermost_heavy_atom_ang": 2.3, "binding_energy_eV": {"r²SCAN": 109.51, "HSE06": 109.61, "PBEsol": 109.22}, "shifts": [{"from": "the substrate's own line", "eV": {"r²SCAN": 0.87, "HSE06": 0.92, "PBEsol": 0.81}, "initial-state_part_in_r²SCAN_eV": 1.39, "final-state_part_in_r²SCAN_eV": -0.52}, {"from": "free SiCl4's Si bonded to 4 Cl", "eV": {"r²SCAN": -0.69, "HSE06": -0.67, "PBEsol": -0.77}, "initial-state_part_in_r²SCAN_eV": -0.05, "final-state_part_in_r²SCAN_eV": -0.64}], "in_r²SCAN": {"bader_charge_without_and_with_the_hole_e": [3.02, 2.59], "species'_gain_of_bader_electrons_with_the_hole": 0.11, "correction_for_the_hole's_images_already_included_eV": 2.3}}, {"line": "Cl 2p3/2", "atom": "Cl3", "which_is": "Cl in Cl3H3HfO3Si, bonded to Si", "atoms_like_it_with_itself": 1, "bond_lengths_ang": {"Si": [2.15]}, "height_over_the_clean_face's_outermost_heavy_atom_ang": 1.6, "binding_energy_eV": {"r²SCAN": 204.77, "HSE06": 204.77, "PBEsol": 204.75}, "shifts": [{"from": "free SiCl4's Cl bonded to Si", "eV": {"r²SCAN": -1.95, "HSE06": -1.95, "PBEsol": -1.95}, "initial-state_part_in_r²SCAN_eV": -1.11, "final-state_part_in_r²SCAN_eV": -0.84}], "in_r²SCAN": {"bader_charge_without_and_with_the_hole_e": [-0.75, 0.02], "species'_gain_of_bader_electrons_with_the_hole": 0.08, "correction_for_the_hole's_images_already_included_eV": 2.26}}, {"line": "Cl 2p3/2", "atom": "Cl4", "which_is": "Cl in Cl3H3HfO3Si, bonded to Si", "atoms_like_it_with_itself": 2, "bond_lengths_ang": {"Si": [2.06]}, "height_over_the_clean_face's_outermost_heavy_atom_ang": 4.2, "binding_energy_eV": {"r²SCAN": 205.61, "HSE06": 205.64, "PBEsol": 205.56}, "shifts": [{"from": "free SiCl4's Cl bonded to Si", "eV": {"r²SCAN": -1.1, "HSE06": -1.08, "PBEsol": -1.14}, "initial-state_part_in_r²SCAN_eV": -0.48, "final-state_part_in_r²SCAN_eV": -0.62}], "in_r²SCAN": {"bader_charge_without_and_with_the_hole_e": [-0.75, 0.04], "species'_gain_of_bader_electrons_with_the_hole": 0.1, "range_of_the_like_atoms'_initial-state_shifts_from_this_one_eV": [0.0, 0.05], "correction_for_the_hole's_images_already_included_eV": 2.4}}, {"line": "O 1s", "atom": "O5", "which_is": "O in Cl3H3HfO3Si, bonded to H, Si and Hf", "atoms_like_it_with_itself": 2, "bond_lengths_ang": {"H": [0.96], "Si": [1.86], "Hf": [2.12]}, "height_over_the_clean_face's_outermost_heavy_atom_ang": 2.6, "binding_energy_eV": {"r²SCAN": 539.1, "HSE06": 539.11, "PBEsol": 539.04}, "shifts": [{"from": "the substrate's own line", "eV": {"r²SCAN": 1.13, "HSE06": 1.16, "PBEsol": 1.1}, "initial-state_part_in_r²SCAN_eV": 1.05, "final-state_part_in_r²SCAN_eV": 0.08}, {"from": "free H2O's O bonded to 2 H", "eV": {"r²SCAN": -0.8, "HSE06": -0.79, "PBEsol": -0.86}, "initial-state_part_in_r²SCAN_eV": 1.63, "final-state_part_in_r²SCAN_eV": -2.43}], "in_r²SCAN": {"bader_charge_without_and_with_the_hole_e": [-1.38, -0.85], "species'_gain_of_bader_electrons_with_the_hole": 0.17, "range_of_the_like_atoms'_initial-state_shifts_from_this_one_eV": [0.0, 0.08], "correction_for_the_hole's_images_already_included_eV": 2.3}}, {"line": "O 1s", "atom": "O6", "which_is": "O in Cl3H3HfO3Si, bonded to H and Hf", "atoms_like_it_with_itself": 1, "bond_lengths_ang": {"H": [0.96], "Hf": [1.95]}, "hydrogen_bonds": ["accepted from O, 1.85 Å from the H"], "height_over_the_clean_face's_outermost_heavy_atom_ang": 1.7, "binding_energy_eV": {"r²SCAN": 538.22, "HSE06": 538.21, "PBEsol": 538.22}, "shifts": [{"from": "the substrate's own line", "eV": {"r²SCAN": 0.24, "HSE06": 0.26, "PBEsol": 0.28}, "initial-state_part_in_r²SCAN_eV": 0.26, "final-state_part_in_r²SCAN_eV": -0.02}, {"from": "free H2O's O bonded to 2 H", "eV": {"r²SCAN": -1.68, "HSE06": -1.69, "PBEsol": -1.68}, "initial-state_part_in_r²SCAN_eV": 0.85, "final-state_part_in_r²SCAN_eV": -2.53}], "in_r²SCAN": {"bader_charge_without_and_with_the_hole_e": [-1.3, -0.75], "species'_gain_of_bader_electrons_with_the_hole": 0.2, "correction_for_the_hole's_images_already_included_eV": 2.21}}, {"line": "O 1s", "atom": "O7", "which_is": "surface O bonded to Si, and to Hf of the species", "atoms_like_it_with_itself": 2, "bond_lengths_ang": {"Si": [1.62], "species Hf": [1.97]}, "height_over_the_clean_face's_outermost_heavy_atom_ang": 0.1, "binding_energy_eV": {"r²SCAN": 537.19, "HSE06": 537.2, "PBEsol": 537.22}, "shifts": [{"from": "the substrate's own line", "eV": {"r²SCAN": -0.78, "HSE06": -0.75, "PBEsol": -0.72}, "initial-state_part_in_r²SCAN_eV": -0.27, "final-state_part_in_r²SCAN_eV": -0.51}], "in_r²SCAN": {"bader_charge_without_and_with_the_hole_e": [-1.45, -0.82], "range_of_the_like_atoms'_initial-state_shifts_from_this_one_eV": [0.0, 0.34], "correction_for_the_hole's_images_already_included_eV": 2.09}}], "agreement_of_the_functionals": {"shifts_whose_sign_they_agree_on": 10, "shifts_whose_sign_they_disagree_on": 0, "their_mean_span": "0.06 eV, or 6% of the shifts' mean size"}, "clean_face's_top_atoms'_binding_energies_in_r²SCAN_eV": ["O bonded to H and Si, 0.3 Å deep: 538.52", "Si bonded to 4 O, 1.4 Å deep: 108.74", "O bonded to 2 Si, 1.3 Å deep: 538.13", "Si bonded to 4 O, 1.8 Å deep: 108.64", "O bonded to 2 Si, 1.9 Å deep: 538.04", "Si bonded to 4 O, 2.3 Å deep: 108.73", "O bonded to 2 Si, 2.9 Å deep: 537.98", "Si bonded to 4 O, 2.9 Å deep: 108.63"], "structure": {"about": "In Å, with z along the outward normal. The atoms with lines are numbered, and the rest of the species and the slab's nearest atoms follow.", "cell_ang": [[12.857, 0.0, 0.0], [-2.052, 12.692, 0.0], [0.0, 0.0, 23.0]], "atoms": ["Hf1 0.00 0.00 0.00", "Si2 -0.63 -2.80 1.36", "Cl3 -0.23 -4.80 0.67", "Cl4 -0.11 -3.16 3.32", "O5 -0.79 -0.99 1.71", "O6 -0.33 1.78 0.74", "O7 1.76 0.19 -0.86", "O 0.47 -2.12 0.25", "H 1.10 -2.68 -0.29", "H 0.00 2.38 1.40", "H -1.52 -0.71 2.27", "Cl -2.66 -2.88 0.92", "Si 2.10 0.87 -2.29", "O 2.25 -3.34 -1.22", "H -1.35 2.87 -0.34", "O -1.40 -0.14 -1.31", "H 3.16 -3.20 -0.92", "O 0.77 1.71 -2.69", "O 2.33 -0.27 -3.42", "O 3.37 1.86 -2.22", "O -1.97 3.43 -0.84", "H -2.76 -5.79 -0.14", "Si 2.05 -3.97 -2.72", "O 0.51 -4.31 -2.96", "O -0.81 -2.10 -2.92", "Si -1.70 -0.76 -2.78", "O -2.03 -4.39 -2.27"]}, "run_times": ["the ground state of a slab in VASP, in PBEsol and then r²SCAN and then HSE06, with its answer to a field (121 atoms): 1,241 s on 16 vCPUs (Intel Xeon).", "a core hole of a slab in VASP, in PBEsol and then r²SCAN and then HSE06, 7 runs (121 atoms): 650 to 1,150 s each on 16 vCPUs (AMD EPYC, Intel Xeon)."]}